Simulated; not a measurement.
{"material": "amorphous SiO₂/largely crystalline HfO₂ with an oxide layer of 75% Be and 25% Ce", "family": "dipole layers between amorphous silica and largely crystalline hafnia", "design": {"dopant": "Be", "codopant": "Ce", "share": 25}, "added_cations_1e14_per_cm2": {"Be": 5.44, "Ce": 1.81}, "method": "Learned potentials made this structure. NEP89 quenched the two films, and PET-MAD relaxed them, and then, with every mass set to 25 u, melted the middle of the stack at 5000 K, held it at 3200 K for 4.5 ps, cooled it to 1400 K in 9 ps and then to 100 K, and relaxed it. r²SCAN at 500 eV (PAW, Γ point, dipole correction) then relaxed it for up to 12 steps, towards 0.12 eV/Å. Atoms tagged 0 stayed where the potentials put them, and those tagged 2 moved as one body. The undoped stacks' and crystalline oxides' values were calculated beforehand in the DFT code, with the same PAW files. A threshold shift is the vacuum step of a blank, which is the same stack with a layer of HfO₂, less this stack's.", "check_against_measurements": "This method missed its check: for six elements, differences between mean shifts were 0.32 V off, where 0.25 was allowed and predicting no change gives 0.44. That supports a large change's direction, and not its size. The other quantities are unchecked. No measured shift was compared for Be. No measured shift was compared for Ce.", "limits": "There is no silicon channel, gate metal or fixed charge, and the layer was put at the interface by hand. The potentials have no explicit long-range electrostatics. PET-MAD's energies favour large dipoles more than r²SCAN's do, so it probably exaggerates differences between layers. The slab's free faces can set its gap. The melt's height is fixed by an assumed volume for each oxide, which the added thickness mostly repeats.", "note": "This is one small glass. Its step scatters from glass to glass by 0.6 to 1.2 V, depending on the layer, so only the mean of many is a prediction. A state's shares are as the DFT code divides it among the atoms, and another division would give other shares.", "zero_of_the_shifts": "The blank only adds HfO₂ to HfO₂, which should shift nothing, yet its vacuum step lies 0.26 ± 0.05 V from that of the stack with no layer, for an unknown cause. So the zero of these shifts is unsure by about that much, and those from the blank were mostly more negative than the measured ones. This layer's mean shift is negative from the blank and positive from the stack with no layer, so the calculation doesn't show which way it moves a threshold.", "threshold_shift_of_all_cells_V": {"mean": -0.1, "standard_error": 0.067, "cells": 124, "mean_from_the_stack_with_no_layer": 0.153}, "left_out_of_the_mean_because": "the gap was under 0.2 eV", "r2SCAN": {"vacuum_step_hafnia_less_silica_eV": -1.703, "slab_gap_eV": 0.041, "highest_filled_state_shares": {"Si": 0.06, "O": 0.93, "Hf": 0.0, "Be": 0.0, "Ce": 0.01}, "lowest_empty_state_shares": {"Si": 0.0, "O": 0.03, "Hf": 0.0, "Be": 0.0, "Ce": 0.96}, "threshold_shift_V": 0.175, "largest_force_left_eV_per_angstrom": 0.836, "dopants": {"Be": {"effective_coordination_number": 3.56, "oxygen_bond_angstrom": 1.625, "share_of_its_oxygens_on_Si": 0.55, "share_of_its_oxygens_on_Hf": 0.5}, "Ce": {"effective_coordination_number": 5.17, "oxygen_bond_angstrom": 2.272, "share_of_its_oxygens_on_Si": 0.45, "share_of_its_oxygens_on_Hf": 0.64}}, "Si_O_Si_bridges": 39, "oxygens_on_one_Si": 18, "O_O_bonds": 0}, "structure_from_the_learned_potentials": {"cell_angstrom": [10.5, 10.5, 28.0], "elements": "Si O O O O O O O O O Si O Si O O Si Si Si O O O O Si O O O O O Si O O Si O O O Si Si O O O O O O O O Si O Si O O Si Si Si O Si Si Si Si O O Si O O Si O O O Si O O Si O O O Hf Hf Hf O O Hf Hf O O O O Hf O O O Hf O O Hf O O O Hf O O Hf Hf Hf O Hf O O O O Hf O Hf O O O Hf Hf O O O O Hf O Hf O Hf O O O O Hf O O O O O O O Hf O O O O Hf Hf Be O Be O O O O Ce O Ce O O Be Be O Be Be O", "tags": "101111111000101100001001001001001111110001001000101111111000110011000111211211111111222211121212121221211221222221112122212122121222112111211222111111111111111111", "positions_angstrom": [[7.815, 4.002, 12.723], [1.604, 3.578, 8.545], [8.755, 1.438, 9.974], [4.645, 5.331, 10.723], [7.543, 4.591, 14.221], [0.298, 8.111, 9.743], [6.425, 1.512, 10.989], [6.398, 4.157, 12.008], [4.328, 10.469, 10.736], [5.848, 6.997, 8.908], [1.526, 3.075, 7.012], [8.261, 9.441, 5.281], [7.962, 1.303, 11.417], [1.726, 1.472, 6.947], [2.227, 5.788, 10.285], [2.258, 5.218, 8.808], [8.939, 3.014, 5.927], [4.393, 4.19, 6.954], [9.164, 0.213, 7.404], [5.529, 4.785, 5.896], [10.298, 3.642, 14.237], [5.599, 0.946, 6.11], [9.341, 0.075, 5.786], [0.493, 1.068, 13.381], [7.541, 5.536, 7.465], [2.897, 3.779, 6.348], [8.079, 6.139, 16.22], [0.413, 10.182, 5.524], [8.28, 0.438, 8.724], [1.754, 2.22, 15.318], [4.138, 5.215, 8.187], [7.196, 8.347, 5.913], [9.131, 4.832, 12.185], [8.491, 9.496, 9.577], [2.343, 0.83, 9.344], [0.274, 2.137, 14.577], [1.516, 8.105, 8.699], [8.09, 10.428, 12.233], [1.435, 9.415, 7.764], [3.192, 10.084, 5.876], [8.231, 4.339, 5.224], [1.337, 5.112, 12.74], [5.116, 2.912, 7.65], [6.744, 0.899, 8.439], [8.499, 6.863, 9.564], [7.1, 5.345, 5.906], [7.702, 2.66, 6.951], [7.386, 6.855, 8.409], [4.599, 9.113, 15.256], [7.171, 6.848, 5.225], [10.306, 5.019, 13.296], [4.792, 4.174, 11.816], [2.594, 5.275, 13.781], [8.298, 2.464, 12.534], [3.467, 10.261, 9.373], [9.21, 8.172, 10.25], [4.989, 1.167, 11.608], [1.708, 10.411, 6.508], [7.702, 8.119, 7.443], [9.097, 1.572, 5.135], [7.14, 6.053, 14.866], [3.932, 4.697, 13.116], [4.488, 10.1, 8.105], [6.295, 1.896, 7.248], [1.738, 6.605, 7.986], [2.785, 6.913, 13.914], [5.653, 8.899, 5.931], [4.717, 10.113, 6.496], [10.487, 3.394, 6.438], [2.893, 8.592, 9.562], [0.844, 9.972, 13.654], [1.716, 9.107, 12.626], [4.7, 5.951, 22.864], [1.138, 5.935, 19.137], [5.143, 6.024, 17.326], [6.139, 9.454, 21.338], [10.273, 2.198, 17.713], [3.662, 0.725, 16.952], [1.033, 3.915, 17.221], [5.012, 2.335, 17.624], [2.275, 7.627, 18.68], [9.908, 9.349, 14.081], [6.596, 9.695, 19.132], [3.603, 5.802, 18.658], [2.259, 5.953, 22.813], [0.889, 2.453, 21.332], [9.951, 9.453, 22.864], [5.024, 0.704, 21.046], [8.864, 6.136, 18.706], [5.062, 9.511, 17.368], [6.052, 4.131, 17.411], [10.273, 7.703, 21.05], [2.659, 8.175, 15.415], [5.026, 7.702, 21.051], [2.162, 4.9, 15.242], [10.275, 4.204, 21.048], [8.255, 0.051, 16.443], [2.259, 2.454, 22.806], [4.256, 2.637, 11.609], [8.805, 4.202, 22.441], [6.142, 2.453, 21.343], [7.55, 4.349, 18.753], [9.951, 5.953, 22.864], [7.685, 7.813, 18.681], [1.252, 7.541, 16.803], [5.025, 4.202, 21.05], [2.3, 0.701, 20.851], [9.681, 1.527, 15.711], [0.89, 5.954, 21.338], [2.259, 9.457, 22.811], [3.553, 4.201, 22.439], [7.51, 2.456, 22.82], [7.553, 4.199, 20.857], [8.697, 1.054, 18.262], [2.44, 4.132, 18.725], [5.808, 9.223, 13.681], [7.552, 0.708, 20.857], [1.047, 2.405, 19.278], [7.552, 7.703, 20.856], [4.7, 9.452, 22.862], [3.553, 0.701, 22.436], [8.712, 8.888, 17.35], [6.139, 5.952, 21.34], [3.674, 2.329, 19.098], [3.554, 7.701, 22.44], [7.509, 9.456, 22.811], [5.588, 6.052, 15.371], [2.303, 4.205, 20.852], [1.225, 9.348, 19.239], [8.804, 7.702, 22.44], [9.953, 2.452, 22.861], [10.273, 0.702, 21.046], [6.176, 7.814, 17.37], [9.939, 6.354, 14.138], [4.7, 2.45, 22.865], [3.75, 9.427, 18.87], [9.006, 3.774, 17.586], [2.461, 0.526, 18.806], [7.51, 5.954, 22.813], [6.305, 0.656, 16.916], [6.353, 6.03, 19.138], [2.302, 7.703, 20.856], [0.89, 9.453, 21.336], [8.805, 0.702, 22.441], [7.404, 0.797, 19.241], [5.165, 0.466, 13.067], [8.982, 7.411, 13.261], [3.561, 3.632, 16.96], [3.707, 7.71, 17.068], [7.488, 9.984, 14.683], [1.842, 10.007, 15.048], [2.995, 7.516, 11.606], [1.17, 0.747, 17.298], [10.107, 5.846, 16.856], [4.765, 8.105, 12.382], [6.531, 2.33, 19.174], [2.215, 3.616, 16.059], [2.178, 0.811, 16.051], [9.194, 7.93, 11.831], [8.603, 9.965, 13.551], [5.03, 5.852, 9.366], [7.425, 7.338, 13.863]]}, "structure_after_r2SCAN": {"cell_angstrom": [10.5, 10.5, 28.0], "elements": "Si O O O O O O O O O Si O Si O O Si Si Si O O O O Si O O O O O Si O O Si O O O Si Si O O O O O O O O Si O Si O O Si Si Si O Si Si Si Si O O Si O O Si O O O Si O O Si O O O Hf Hf Hf O O Hf Hf O O O O Hf O O O Hf O O Hf O O O Hf O O Hf Hf Hf O Hf O O O O Hf O Hf O O O Hf Hf O O O O Hf O Hf O Hf O O O O Hf O O O O O O O Hf O O O O Hf Hf Be O Be O O O O Ce O Ce O O Be Be O Be Be O", "tags": "101111111000101100001001001001001111110001001000101111111000110011000111211211111111222211121212121221211221222221112122212122121222112111211222111111111111111111", "positions_angstrom": [[8.415, 3.528, 12.611], [1.604, 3.578, 8.545], [8.999, 1.447, 9.802], [5.263, 4.609, 10.321], [8.155, 3.981, 14.138], [0.283, 8.14, 9.777], [7.178, 0.49, 11.298], [7.064, 3.767, 11.808], [4.74, 9.996, 10.667], [5.848, 6.997, 8.908], [1.526, 3.075, 7.012], [8.261, 9.441, 5.281], [8.766, 0.891, 11.335], [1.726, 1.472, 6.947], [2.773, 5.756, 10.3], [2.416, 5.205, 8.853], [8.939, 3.014, 5.927], [4.393, 4.19, 6.954], [9.164, 0.213, 7.404], [5.529, 4.785, 5.896], [11.025, 3.218, 14.097], [5.599, 0.946, 6.11], [9.341, 0.075, 5.786], [1.426, 0.699, 13.166], [7.541, 5.536, 7.465], [2.897, 3.779, 6.348], [8.624, 5.464, 16.198], [0.413, 10.182, 5.524], [8.28, 0.438, 8.724], [2.608, 1.817, 15.096], [4.138, 5.215, 8.187], [7.196, 8.347, 5.913], [9.714, 4.388, 12.066], [8.43, 9.469, 9.554], [2.598, 0.848, 9.672], [1.128, 1.733, 14.357], [1.527, 8.137, 8.761], [9.763, 10.194, 11.734], [1.435, 9.415, 7.764], [3.192, 10.084, 5.876], [8.231, 4.339, 5.224], [1.951, 4.638, 12.534], [5.116, 2.912, 7.65], [6.744, 0.899, 8.439], [8.473, 6.9, 9.619], [7.1, 5.345, 5.906], [7.702, 2.66, 6.951], [7.386, 6.855, 8.409], [5.316, 8.421, 15.085], [7.171, 6.848, 5.225], [10.955, 4.553, 13.122], [5.469, 3.634, 11.545], [3.292, 4.876, 13.44], [8.883, 1.998, 12.537], [3.607, 10.206, 9.462], [9.228, 8.217, 10.278], [5.599, 0.516, 11.644], [1.708, 10.411, 6.508], [7.702, 8.119, 7.443], [9.097, 1.572, 5.135], [7.698, 5.382, 14.844], [4.572, 4.178, 12.798], [4.488, 10.1, 8.105], [6.295, 1.896, 7.248], [1.728, 6.574, 8.163], [3.531, 6.518, 13.493], [5.653, 8.899, 5.931], [4.717, 10.113, 6.496], [10.487, 3.394, 6.438], [2.935, 8.588, 9.527], [1.646, 9.61, 13.5], [2.394, 8.736, 12.384], [5.517, 5.387, 22.574], [1.894, 5.377, 18.85], [5.812, 5.405, 17.169], [6.955, 8.89, 21.047], [11.048, 1.577, 17.437], [4.506, 0.235, 16.646], [1.837, 3.425, 16.937], [5.823, 1.795, 17.325], [3.012, 7.071, 18.415], [10.725, 9.034, 14.036], [7.44, 9.122, 18.834], [4.365, 5.261, 18.565], [3.075, 5.389, 22.523], [1.705, 1.89, 21.042], [10.767, 8.889, 22.574], [5.841, 0.14, 20.756], [9.697, 5.623, 18.465], [5.869, 8.964, 17.062], [6.841, 3.557, 17.168], [11.09, 7.14, 20.759], [3.346, 7.569, 15.179], [5.842, 7.138, 20.76], [2.957, 4.571, 14.969], [11.091, 3.64, 20.758], [9.136, -0.576, 15.856], [3.075, 1.89, 22.515], [5.083, 2.051, 11.46], [9.621, 3.638, 22.151], [6.958, 1.889, 21.052], [8.347, 3.805, 18.457], [10.767, 5.389, 22.574], [8.425, 7.252, 18.324], [1.911, 6.998, 16.55], [5.841, 3.638, 20.76], [3.116, 0.137, 20.56], [10.532, 1.064, 15.432], [1.706, 5.39, 21.048], [3.075, 8.893, 22.52], [4.369, 3.637, 22.148], [8.326, 1.892, 22.53], [8.369, 3.635, 20.567], [9.508, 0.379, 17.866], [3.207, 3.582, 18.457], [6.521, 8.625, 13.554], [8.368, 0.145, 20.567], [1.849, 1.853, 18.985], [8.368, 7.139, 20.566], [5.516, 8.888, 22.571], [4.369, 0.138, 22.146], [9.37, 8.271, 16.86], [6.955, 5.388, 21.05], [4.5, 1.787, 18.798], [4.37, 7.138, 22.149], [8.326, 8.893, 22.52], [6.123, 5.366, 15.208], [3.119, 3.641, 20.561], [2.025, 8.814, 18.951], [9.62, 7.139, 22.15], [10.769, 1.888, 22.571], [11.09, 0.139, 20.756], [6.83, 7.211, 17.144], [10.511, 5.896, 13.926], [5.516, 1.887, 22.574], [4.56, 8.914, 18.564], [9.86, 3.206, 17.406], [3.286, -0.006, 18.515], [8.326, 5.39, 22.522], [7.179, -0.023, 16.478], [7.153, 5.464, 18.879], [3.118, 7.139, 20.565], [1.706, 8.889, 21.046], [9.621, 0.139, 22.15], [8.243, 0.171, 18.897], [5.533, -0.2, 13.102], [9.329, 6.722, 13.135], [4.383, 3.238, 16.725], [4.365, 7.069, 16.833], [8.287, 9.475, 14.035], [2.723, 9.509, 14.823], [3.839, 7.519, 11.303], [2.018, 0.217, 16.997], [10.87, 5.275, 16.662], [5.764, 7.638, 12.024], [7.354, 1.72, 18.844], [3.037, 3.246, 15.787], [3.057, 0.346, 15.779], [9.224, 7.836, 11.96], [9.553, 9.161, 12.886], [5.244, 5.617, 9.25], [7.946, 6.672, 13.864]]}, "run_times": ["melt and quench of 2 cells with the learned potential PET-MAD, 64 runs (162 atoms): 1,854 to 4,591 s each on 4 vCPUs (AMD EPYC, Intel Xeon).", "r²SCAN relaxation, 128 runs (162 atoms): 320 to 6,192 s each on 16 vCPUs (AMD EPYC, Intel Xeon).", "HSE06 single point, 4 runs (162 atoms): 455 to 1,738 s each on 16 vCPUs (AMD EPYC, Intel Xeon)."]}